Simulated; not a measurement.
{"formula": "Ca5Pd4Zn", "space_group": "P4/mmm", "property": "orbital make-up of the electronic states", "method": {"name": "r²SCAN, with Löwdin's projections of the states", "program": "our DFT code", "known_error": "In our tests on 61 crystals, our DFT code and VASP agreed within 0.05 eV on a centre and 1 point on a share nine times in ten, but another choice of orbitals often changes a share by 10 to 60% of itself, and typically moves a centre by 0.1 eV, or by 0.3 for an early metal's d and 0.7 for a metal's p."}, "notes": ["Our DFT code projects the states on free atoms' orbitals, made orthogonal by Löwdin's method, and our own script averages over energy, so counts and shares are approximate.", "A shell's centre is the mean energy of the middle 80% of its filled states, over all its element's atoms, and its marks are the means around their 10% and 90% points. Its count includes its share of the bonds, so a formally empty shell has one too.", "In our tests against measurement (in arXiv:1505.05245 and arXiv:2007.11150), r²SCAN put the d states of Zn and Cd 1.6 to 3.2 eV too high.", "Energies are from the Fermi level, and states are counted down to −12 eV, or −17 for Zn 3d. A shell may have gaps between its marks, so its centre is a mean and needn't be a level. Weight in a distant band can pull a mark far out, and the centre too.", "Densities of states are of both spins, and are converged to about 5%, except beside narrow peaks and in dips. Those at the Fermi level are averaged over about 0.1 eV, so beside a steep edge they take in its tail.", "The empty d shell of Ca is projected on for the shares, and not for the counts.", "The d shell of Ca is wide enough to take in part of the neighbours' states, so its weight at the Fermi level can be too high."], "caution": "Some of these results are doubtful; see the notes after them.", "values": {"filled_shells": {"Pd 4d": {"electrons_per_atom": 9.7, "centre_eV": -2.7, "lower_mark_eV": -3.3, "upper_mark_eV": -2.0}, "Zn 3d": {"electrons_per_atom": 10.0, "centre_eV": -7.36, "lower_mark_eV": -7.4, "upper_mark_eV": -7.3}}, "states_at_the_fermi_level_per_eV_per_atom": 0.26, "mean_states_per_eV_per_atom_in_ranges_from_the_fermi_level": {"−1.5 to 0 eV": 0.38, "−0.3 to 0 eV": 0.32, "0 to 0.3 eV": 0.3, "0 to 1.5 eV": 0.49}, "shares_at_the_fermi_level_percent": {"Ca 3d": 40, "Pd 4d": 12, "the rest": 47}, "states_at_the_fermi_level_per_eV_per_atom_of_its_element": {"Ca 3d": 0.21, "Pd 4d": 0.081, "Zn 3d": 0.004}}, "structure": {"cell": {"a": 3.55, "c": 17.478}, "sites": [["Ca", "1a", 0, 0, 0], ["Ca", "2g", 0, 0, 0.1957], ["Ca", "2g", 0, 0, 0.392], ["Pd", "2h", 0.5, 0.5, 0.0986], ["Pd", "2h", 0.5, 0.5, 0.2943], ["Zn", "1d", 0.5, 0.5, 0.5]], "relaxed_in": "r²SCAN", "starting_structure": "a calculated one from the Alexandria database"}, "ground_state": {"method": "r²SCAN", "program": "our DFT code", "energy_above_hull_meV_per_atom": 80, "magnetic_order": "none"}, "notes_on_the_results": {"notes": ["Within 1.5 eV of the Fermi level the density of states, per eV and atom and averaged over about 0.1 eV, is highest (0.60) at +1.00 eV. Within 1.5 eV of the Fermi level it is lowest (0.25) at +0.05 eV.", "The rest of the states lies in shells that aren't named, such as most elements' outer s, or in no orbital, as between the atoms. At the Fermi level it is so large that the named shells are a poor description. Most metals' empty p shells aren't projected on, so their neighbours' counts and shares take in part of that weight."]}, "run_times": {"this_property": ["Our DFT code, r²SCAN single point with density of states, 2 runs (10 atoms, 300 k-points, 1,444-point k-mesh for the density of states): 17 to 19 s each on 16 vCPUs (AMD EPYC).", "Of these, the runs added for the analysis of the shells (methods run: r²SCAN) used 4.5 vCPU-minutes.", "Of these, the runs added for the analysis of the Fermi level (methods run: r²SCAN) used 5.1 vCPU-minutes.", "A calculation may also rest on runs that weren't added for it."]}}